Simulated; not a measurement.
{"subject": "Diffusion of C along the coincidence interface of Cu(111) with O-terminated α-Al2O3(0001)", "series": ["Solutes and the host's own atoms diffusing along the coincidence interface of Cu(111) with O-terminated α-Al2O3(0001), in which the moving element changes", "Diffusion of C along interfaces of Cu (fcc), in which the liner or cap changes"], "method": "Plane-wave PAW r²SCAN, at a cutoff of 540 eV, with no spin–orbit coupling, zero-point energy, tunnelling or entropy. The periodic cell has 182 sites and one defect, 9.1 Å from its images. Its size is fixed, as are the atoms at its second interface, 13.9 Å away through the Cu and 10.3 Å on the other side. The perfect crystal's cell has 108 sites, and meshes that are about as dense. A learned potential proposed the defect's forms and the hops between them, some of several atoms at once, from 4.5 Å into the Cu, where heights are negative, to 1.0 Å beyond the interface. The guest wasn't tried on the sites of the Al2O3 or inside that, where it may lie lower. An optimiser of ours then relaxed on r²SCAN's forces the forms that might be lowest, and the forms and saddles of the lowest routes, aiming at 0.03 eV/Å, on 6 k-points and with a Gaussian smearing of 0.25 eV. Those runs had no spin. For some lesser hop it found only a path that stays under the route's top, and no saddle. Hops in which atoms pass from site to site in a ring round the cell were left out. Each relaxed hop was traced from end to end, in steps that move no atom by more than about 1 Å, so a short one may have no points but its ends and its top. No frequencies were calculated. Each energy is a single point on 36 k-points, with a search for lower electronic states, extrapolated from a smearing of 0.15 eV. There the program solves a few k-points and interpolates to the rest, and the search's trials take a coarser mesh. The other methods are such single points on r²SCAN's deciding structures, on 36 k-points, scaled to their own volume of Cu: PBEsol (510 eV, lengths × 0.9964) and RPBE (510 eV, lengths × 1.0269). Lengths, charges and moments are r²SCAN's. A route is a chain of hops that carries C on without end, at least partly along the named direction, and its migration barrier is its highest point over that defect's lowest form. Each activation energy counts from the lowest state in its own cell, so where the interface binds the mover it can have a higher one than the crystal and still carry more. An activation energy adds the cost of forming that defect from the lowest state of C in the same cell, with the host's atoms taken from or given to the perfect crystal. C was made to travel only as an interstitial.", "known_errors": "In random cases without a gap, a second search, twice as hard and on another potential, changed the easiest direction's value by 0.03 eV on average (2% of the mean value), and by over 0.1 eV in 4 of 32, and the other direction's by 0.02 eV on average (1% of the mean value), and by over 0.1 eV in 3 of 32. In tests, mostly of metals' grain boundaries, a new search in a cell of about twice the area changed the easiest direction's value by 0.15 eV on average (8% of the mean value), and by over 0.1 eV in 7 of 12, and the other direction's by 0.13 eV on average (6% of the mean value), and by over 0.1 eV in 3 of 11. One ordered boundary or interface at 0 K isn't a real one, which is more disordered and has many routes.", "lab_check": "This sort missed its lab check, of activation energies along wires' interfaces. Differences between liners or caps were off by 0.39 eV, or 128% of their measured size. Real liners and caps are often amorphous, and ours are crystals.", "clean_interface": {"method": "r²SCAN", "surface_cells_of_wire_and_partner": [13, 4], "angle_between_their_shortest_lattice_vectors_deg": 13.9, "wire_strain_percent": 0, "partner_principal_strains_percent": [-4.2, -4.2], "wire_thickness_A": 13.9, "partner_thickness_A": 10.4, "wire_atoms_in_a_full_layer": 13, "wire_atoms_added_at_the_interface": -1, "wires_outer_layers": [{"atoms": 12, "spacing_from_the_partners_first_layer_A": 1.38}], "pairs_across_the_interface": {"Cu-Al": {"shortest_A": 2.83, "within_3.04_A": {"pairs_per_nm2": 25.0, "mean_A": 2.91}}, "Cu-O": {"shortest_A": 1.97, "within_2.38_A": {"pairs_per_nm2": 50.0, "mean_A": 2.06}}}, "work_of_parting_one_layer_within_the_wire_J_m2": 3.16, "found_by": "learned potentials' searches over translations and the number of the wire's atoms, with the lowest forms relaxed in r²SCAN. The orientation and termination were chosen, and the interface was kept sharp."}, "doubts": ["Some of these results are doubtful; see the notes after them."], "in_the_perfect_crystal": [{"defect": "C on a site", "searched": {"PET-MAD": {"starts": 5, "forms": 1}, "r²SCAN": {"forms": 1}}, "forms": [{"form": "A", "C": {"neighbours_A": {"Cu": [1.89, 1.89, 1.89, 1.89, 2.04]}, "next_atom_beyond_those_A": 2.96, "Voronoi_volume_A3": 9.7, "from_the_nearest_Cu_site_A": 1.55, "Bader_charge_e": -0.88}, "over_the_lowest_form_eV": {"r²SCAN": 0.0}}], "lowest_form_over_the_lowest_state_of_C_here_eV": {"r²SCAN": 1.0, "PBEsol": 1.09, "RPBE": 0.93}}, {"defect": "C as an interstitial", "searched": {"PET-MAD": {"starts": 19, "forms": 1, "paths": 3}, "r²SCAN": {"forms": 1, "paths": 1}}, "forms": [{"form": "A", "C": {"neighbours_A": {"Cu": [1.9, 1.91, 1.91, 1.91, 1.91, 1.91]}, "next_atom_beyond_those_A": 3.13, "Voronoi_volume_A3": 6.9, "Bader_charge_e": -1.01}, "over_the_lowest_form_eV": {"r²SCAN": 0.0}}], "lowest_form_over_the_lowest_state_of_C_here_eV": {"r²SCAN": 0.0, "PBEsol": 0.0, "RPBE": 0.0}, "main_hops": [{"hop": 1, "between_forms": ["A", "A"], "atoms_that_move_A": [["C", 2.53]], "C_at_the_top": {"neighbours_A": {"Cu": [1.78, 1.78, 2.07, 2.07, 2.08, 2.08]}, "next_atom_beyond_those_A": 2.88, "Voronoi_volume_A3": 7.6, "Bader_charge_e": -0.94}, "top_over_its_two_ends_eV": {"r²SCAN": [1.16, 1.16]}, "top_over_the_lowest_form_eV": {"r²SCAN": 1.16}}], "lowest_route_in_any_direction": {"hops_in_a_repeat": 1, "repeat_A": 2.53, "highest_hop": 1, "migration_barrier_eV": {"r²SCAN": 1.16, "PBEsol": 1.2, "RPBE": 1.06}}}], "at_the_interface": [{"defect": "C on a site", "searched": {"PET-MAD": {"starts": 25, "forms": 9}, "r²SCAN": {"forms": 2}}, "forms": [{"form": "A", "C": {"height_A": 0.21, "neighbours_A": {"O": [1.24, 1.28, 1.31]}, "next_atom_beyond_those_A": 2.32, "Voronoi_volume_A3": 6.5, "from_the_nearest_Cu_site_A": 0.87, "Bader_charge_e": 2.34, "moment_muB": 0.0}, "host_atoms_well_off_their_sites": 1, "over_the_lowest_form_eV": {"r²SCAN": 0.0}}]}, {"defect": "C as an interstitial", "searched": {"PET-MAD": {"starts": 159, "forms": 58, "paths": 309}, "r²SCAN": {"forms": 16, "paths": 9, "further_tops_looked_at": 23}}, "forms": [{"form": "A", "C": {"height_A": 0.87, "neighbours_A": {"O": [1.26, 1.29, 1.3]}, "next_atom_beyond_those_A": 2.53, "Voronoi_volume_A3": 5.8, "Bader_charge_e": 2.38, "moment_muB": 0.0}, "atoms_between_sites": ["C", "Cu", "Cu", "Cu", "Cu", "Cu", "Cu", "Cu", "Cu", "Cu"], "host_atoms_well_off_their_sites": 7, "over_the_lowest_form_eV": {"r²SCAN": 0.0}}, {"form": "B", "C": {"height_A": 0.91, "neighbours_A": {"O": [1.26, 1.29, 1.29]}, "next_atom_beyond_those_A": 2.29, "Voronoi_volume_A3": 5.2, "Bader_charge_e": 2.34, "moment_muB": 0.0}, "atoms_between_sites": ["C", "Cu", "Cu", "Cu", "Cu", "Cu", "Cu", "Cu", "Cu", "Cu", "Cu", "Cu", "Cu", "Cu"], "host_atoms_well_off_their_sites": 13, "over_the_lowest_form_eV": {"r²SCAN": 0.92}}, {"form": "C", "C": {"height_A": 0.6, "neighbours_A": {"O": [1.24, 1.29, 1.34]}, "next_atom_beyond_those_A": 2.26, "Voronoi_volume_A3": 5.5, "Bader_charge_e": 2.25, "moment_muB": -0.0}, "atoms_between_sites": ["C", "Cu", "Cu", "Cu", "Cu", "Cu", "Cu", "Cu", "Cu"], "host_atoms_well_off_their_sites": 8, "over_the_lowest_form_eV": {"r²SCAN": 1.64}}, {"form": "D", "C": {"height_A": 0.62, "neighbours_A": {"O": [1.23, 1.29, 1.34]}, "next_atom_beyond_those_A": 2.27, "Voronoi_volume_A3": 5.4, "Bader_charge_e": 2.24, "moment_muB": 0.0}, "atoms_between_sites": ["C", "Cu", "Cu", "Cu", "Cu", "Cu", "Cu"], "host_atoms_well_off_their_sites": 6, "over_the_lowest_form_eV": {"r²SCAN": 1.76}}, {"form": "E", "C": {"height_A": 0.57, "neighbours_A": {"O": [1.25, 1.28, 1.3]}, "next_atom_beyond_those_A": 2.23, "Voronoi_volume_A3": 6.1, "Bader_charge_e": 2.34, "moment_muB": 0.0}, "atoms_between_sites": ["C", "Cu", "Cu", "Cu", "Cu", "Cu", "Cu", "Cu"], "host_atoms_well_off_their_sites": 6, "over_the_lowest_form_eV": {"r²SCAN": 2.21}}, {"form": "F", "C": {"height_A": 0.44, "neighbours_A": {"O": [1.35, 1.35, 1.35]}, "next_atom_beyond_those_A": 2.14, "Voronoi_volume_A3": 4.9, "Bader_charge_e": 1.55, "moment_muB": 0.0}, "atoms_between_sites": ["C", "Cu", "Cu", "Cu", "Cu", "Cu", "Cu", "Cu", "Cu", "Cu"], "host_atoms_well_off_their_sites": 6, "over_the_lowest_form_eV": {"r²SCAN": 2.79}}, {"form": "G", "C": {"height_A": 0.03, "neighbours_A": {"O": [1.29, 1.29]}, "next_atom_beyond_those_A": 1.96, "Voronoi_volume_A3": 6.5, "Bader_charge_e": 1.28, "moment_muB": -0.0}, "atoms_between_sites": ["C", "Cu", "Cu", "Cu", "Cu", "Cu", "Cu", "Cu"], "host_atoms_well_off_their_sites": 7, "over_the_lowest_form_eV": {"r²SCAN": 2.84}}], "lowest_form_over_the_lowest_state_of_C_here_eV": {"r²SCAN": 0.0, "PBEsol": 0.0, "RPBE": 0.0}, "main_hops": [{"hop": 1, "between_forms": ["E", "G"], "atoms_that_move_A": [["Cu", 0.83]], "Cu_at_the_top": {"height_A": -0.8, "neighbours_A": {"O": [1.89]}, "next_atom_beyond_those_A": 2.28, "Voronoi_volume_A3": 10.2, "Bader_charge_e": 0.46, "moment_muB": 0.0}, "top": "Its higher end, as no barrier was found between the two.", "top_over_its_two_ends_eV": {"r²SCAN": [0.63, 0.0]}, "top_over_the_lowest_form_eV": {"r²SCAN": 2.84}}, {"hop": 2, "between_forms": ["F", "D"], "atoms_that_move_A": [["Cu", 2.44], ["Cu", 2.2], ["C", 1.59]], "C_at_the_top": {"height_A": 0.06, "neighbours_A": {"O": [1.26, 1.34]}, "next_atom_beyond_those_A": 1.89, "Voronoi_volume_A3": 6.7, "Bader_charge_e": 1.25, "moment_muB": 0.0}, "top": "A saddle that converged only to 0.20 eV/Å.", "top_over_its_two_ends_eV": {"r²SCAN": [0.18, 1.21]}, "top_over_the_lowest_form_eV": {"r²SCAN": 2.97}}, {"hop": 3, "between_forms": ["G", "C"], "atoms_that_move_A": [["C", 2.41]], "C_at_the_top": {"height_A": 0.01, "neighbours_A": {"O": [1.27, 1.35]}, "next_atom_beyond_those_A": 1.97, "Voronoi_volume_A3": 6.4, "Bader_charge_e": 1.28, "moment_muB": -0.0}, "top_over_its_two_ends_eV": {"r²SCAN": [0.23, 1.43]}, "top_over_the_lowest_form_eV": {"r²SCAN": 3.07}}, {"hop": 4, "between_forms": ["B", "E"], "atoms_that_move_A": [["Cu", 2.4], ["C", 1.6], ["Cu", 1.33], ["Cu", 1.31], ["Cu", 1.23], ["Cu", 1.19], ["Cu", 1.19], ["Cu", 1.19], ["Cu", 1.13], ["Cu", 1.13], ["Cu", 1.11], ["Cu", 1.08], ["Cu", 1.03], ["Cu", 1.03], ["Cu", 1.03], ["Cu", 1.02], ["Cu", 1.01], ["Cu", 1.0], ["Cu", 1.0], ["Cu", 1.0], ["Cu", 0.98], ["Cu", 0.97], ["Cu", 0.97], ["Cu", 0.96], ["Cu", 0.95], ["Cu", 0.93], ["Cu", 0.81], ["Cu", 0.8], ["Cu", 0.8]], "C_at_the_top": {"height_A": 0.31, "neighbours_A": {"O": [1.28, 1.31]}, "next_atom_beyond_those_A": 1.96, "Voronoi_volume_A3": 6.7, "Bader_charge_e": 1.41, "moment_muB": -0.0}, "top_over_its_two_ends_eV": {"r²SCAN": [2.36, 1.07]}, "top_over_the_lowest_form_eV": {"r²SCAN": 3.27}}], "lowest_route_along_[-101]": {"hops_in_a_repeat": 18, "repeat_A": {"[-101]": 6.32, "[1-21]": 6.57}, "highest_hop": 4, "migration_barrier_eV": {"r²SCAN": 3.27, "PBEsol": 3.12, "RPBE": 3.09}}, "lowest_route_along_[1-21]": {"hops_in_a_repeat": 18, "repeat_A": {"[-101]": 6.32, "[1-21]": 6.57}, "highest_hop": 4, "migration_barrier_eV": {"r²SCAN": 3.27, "PBEsol": 3.12, "RPBE": 3.09}}}], "result": {"in the perfect crystal": {"carried_in_r²SCAN_by": "C as an interstitial", "activation_energy_eV": {"r²SCAN": 1.16, "PBEsol": 1.2, "RPBE": 1.06}}, "along [-101]": {"carried_in_r²SCAN_by": "C as an interstitial", "activation_energy_eV": {"r²SCAN": 3.27, "PBEsol": 3.12, "RPBE": 3.09}}, "along [1-21]": {"carried_in_r²SCAN_by": "C as an interstitial", "activation_energy_eV": {"r²SCAN": 3.27, "PBEsol": 3.12, "RPBE": 3.09}}, "easiest_top_over_the_lowest_state_in_the_perfect_crystal_eV": {"r²SCAN": -1.18, "PBEsol": -1.37, "RPBE": -1.75}, "easiest_direction_less_the_perfect_crystal_eV": {"r²SCAN": 2.12, "PBEsol": 1.92, "RPBE": 2.03}, "with_the_segregation_energy_counted": {"about": "That difference plus the segregation energy is the change in the activation energy of the flux of C, while it's dilute and in equilibrium with the perfect crystal. A strongly bound one soon fills its sites, and then gains less.", "easiest_direction_less_the_perfect_crystal_eV": {"r²SCAN": -2.34, "PBEsol": -2.56, "RPBE": -2.8}, "agreement": "The methods agree on the sign. In r²SCAN, PBEsol and RPBE that flux has a lower activation energy along the interface. They span 0.46 eV, or 16% of the largest."}, "log10_rates": {"about": "The common logarithm of (kT/h) exp(−E/kT), per second, with that activation energy as E. The prefactor is assumed, and entropies and correlation are left out, so it may be off by a few powers of ten.", "at_100_C": {"easiest direction": {"r²SCAN": -31.3, "PBEsol": -29.2, "RPBE": -28.8, "spread": 2.5}, "perfect crystal": {"r²SCAN": -2.8, "PBEsol": -3.3, "RPBE": -1.4, "spread": 1.9}}, "at_400_C": {"easiest direction": {"r²SCAN": -11.3, "PBEsol": -10.2, "RPBE": -10.0, "spread": 1.3}, "perfect crystal": {"r²SCAN": 4.5, "PBEsol": 4.2, "RPBE": 5.2, "spread": 1.0}}}}, "structures": {"of": "C as an interstitial, at the interface, relaxed in r²SCAN", "cell_A": [[8.8491, 2.1896, 0.0], [-6.3208, 6.5688, 0.0], [-5.0566, 1.4597, 24.2337]], "interface_at_z_A": 12.12, "symbols": "Cu Cu Cu Cu Cu Cu Cu Cu Cu Cu Cu Cu Cu Al Al Al Al Al Al Al Al O O O O O O O O O O O O Cu Cu Cu Cu Cu Cu Cu Cu Cu Cu Cu Cu Cu Cu Cu Cu Cu Cu Cu Cu Cu Cu Cu Cu Cu Cu Cu Cu Cu Cu Cu Cu Cu Cu Cu Cu Cu Cu Cu Cu Cu Cu Cu Cu Cu Cu Cu Cu Cu Cu Cu Cu Cu Cu Cu Cu Cu Cu Cu Cu Cu Cu Cu Cu Cu Cu Cu Cu Cu Cu Cu Cu Cu Cu Cu Cu Cu O O O O O O O O O O O O Al Al Al Al Al Al Al Al O O O O O O O O O O O O Al Al Al Al Al Al Al Al O O O O O O O O O O O O Al Al Al Al Al Al Al Al O O O O O O O O O O O O C", "lowest_form_A": [[0.54, 5.31, 23.06], [-0.72, 7.82, 23.06], [-10.75, 7.73, 23.36], [-5.76, 3.24, 23.26], [-6.77, 5.47, 23.06], [-8.15, 7.62, 23.26], [-3.16, 3.28, 22.77], [-4.36, 5.44, 23.36], [-5.64, 7.64, 23.36], [-0.69, 3.24, 23.36], [-1.9, 5.55, 23.26], [-3.17, 7.71, 23.36], [1.86, 3.24, 23.36], [-1.27, 5.08, 20.46], [-4.42, 8.39, 20.48], [-5.67, 4.02, 20.46], [-8.87, 7.31, 20.46], [-0.6, 2.54, 20.69], [-3.8, 5.86, 20.69], [3.78, 3.62, 20.69], [0.63, 6.93, 20.71], [-2.06, 2.12, 21.67], [-5.86, 8.05, 21.61], [-0.28, 4.02, 21.67], [-5.24, 5.41, 21.67], [-2.7, 4.81, 21.67], [-3.42, 7.31, 21.61], [2.32, 3.23, 21.61], [-1.44, 9.17, 21.67], [-4.72, 2.91, 21.67], [-0.77, 6.4, 21.75], [1.79, 5.98, 21.75], [-7.97, 6.22, 21.75], [6.95, 3.26, 1.05], [-3.13, 3.24, 0.84], [-4.39, 5.41, 1.03], [0.66, 1.1, 1.03], [-0.62, 3.24, 1.04], [-1.86, 5.39, 1.03], [3.16, 1.02, 1.04], [1.97, 3.22, 1.01], [0.68, 5.43, 1.11], [-0.62, 7.61, 1.11], [4.47, 3.26, 1.03], [3.22, 5.45, 1.04], [1.92, 7.64, 1.12], [-0.57, 0.31, 3.1], [-1.84, 2.49, 3.06], [-3.11, 4.64, 3.04], [-4.38, 6.85, 3.07], [0.7, 2.49, 3.07], [-0.57, 4.66, 3.1], [-1.85, 6.83, 3.1], [3.23, 2.46, 3.06], [1.98, 4.66, 3.09], [0.69, 6.86, 3.13], [5.75, 2.48, 3.1], [4.51, 4.67, 3.05], [3.22, 6.85, 3.1], [-1.8, 3.9, 5.12], [-3.08, 6.07, 5.11], [2.0, 1.7, 5.11], [0.73, 3.9, 5.12], [-0.55, 6.08, 5.14], [4.52, 1.7, 5.12], [3.27, 3.9, 5.11], [2.0, 6.08, 5.13], [0.73, 8.29, 5.14], [5.8, 3.9, 5.12], [-4.33, 3.89, 5.12], [-5.6, 6.08, 5.13], [-0.53, 1.73, 5.12], [-0.51, 3.14, 7.18], [-1.77, 5.32, 7.18], [-3.03, 7.5, 7.14], [2.02, 3.13, 7.13], [0.76, 5.32, 7.16], [-0.5, 7.5, 7.16], [4.57, 3.14, 7.14], [3.29, 5.33, 7.17], [2.02, 7.51, 7.18], [-1.75, 0.96, 7.17], [-3.02, 3.13, 7.16], [-4.3, 5.32, 7.16], [0.76, 0.94, 7.15], [0.79, 2.35, 9.18], [-0.45, 4.56, 9.22], [-1.74, 6.76, 9.23], [3.32, 2.35, 9.13], [2.05, 4.54, 9.19], [0.85, 6.7, 9.22], [5.87, 2.36, 9.16], [4.6, 4.58, 9.19], [-5.53, 4.58, 9.25], [-6.8, 6.73, 9.24], [-1.77, 2.39, 9.27], [-3.03, 4.55, 9.21], [-4.25, 6.76, 9.21], [-1.73, 9.66, 11.06], [2.11, 3.0, 11.12], [0.81, 5.12, 11.38], [3.3, 5.2, 11.16], [2.12, 7.46, 11.43], [-0.32, 7.43, 11.1], [5.74, 5.32, 11.61], [-4.2, 5.29, 11.23], [-5.49, 7.4, 11.19], [-1.71, 0.91, 11.24], [-0.43, 3.0, 11.22], [-1.73, 5.2, 11.13], [-3.21, 7.38, 12.97], [-1.08, 6.79, 12.96], [4.7, 2.37, 12.97], [-0.33, 4.1, 12.81], [2.41, 3.29, 12.92], [1.62, 6.02, 12.86], [0.82, 8.32, 12.78], [-5.19, 5.54, 12.87], [0.43, 1.61, 12.84], [4.17, 5.03, 12.88], [-2.05, 2.11, 12.84], [-2.78, 4.92, 12.79], [-1.34, 5.08, 13.86], [-4.49, 8.5, 13.86], [-5.69, 4.04, 13.77], [-8.82, 7.31, 13.87], [3.7, 3.73, 14.12], [0.69, 6.98, 14.12], [-0.64, 2.58, 14.0], [-3.84, 5.81, 14.11], [-0.39, 8.12, 15.08], [-3.06, 8.79, 15.1], [-2.3, 6.14, 15.08], [2.73, 4.89, 15.07], [0.06, 5.51, 15.02], [0.85, 2.88, 15.08], [-4.8, 7.07, 15.03], [-7.48, 7.67, 15.05], [-6.67, 5.08, 15.06], [-1.68, 3.74, 15.04], [-4.33, 4.36, 15.06], [-3.55, 1.73, 15.03], [-1.92, 7.68, 16.0], [1.22, 4.42, 15.94], [-6.31, 6.6, 15.95], [-3.18, 3.27, 15.94], [-1.29, 5.12, 16.42], [-4.43, 8.42, 16.42], [-5.7, 4.03, 16.4], [-8.85, 7.3, 16.42], [-2.79, 4.64, 17.25], [-0.12, 4.06, 17.25], [-0.93, 6.66, 17.27], [-5.94, 7.93, 17.25], [-3.27, 7.34, 17.27], [2.22, 3.4, 17.26], [1.63, 5.75, 17.26], [-4.54, 2.95, 17.25], [-5.35, 5.57, 17.25], [-1.51, 9.02, 17.27], [-7.69, 6.24, 17.27], [-2.19, 2.28, 17.25], [-0.64, 2.56, 18.13], [-3.8, 5.84, 18.14], [3.78, 3.66, 18.14], [0.62, 6.94, 18.15], [-1.91, 7.66, 18.63], [1.26, 4.38, 18.61], [-6.32, 6.58, 18.61], [-3.17, 3.29, 18.6], [0.23, 5.57, 19.48], [-2.4, 6.15, 19.46], [-1.61, 3.58, 19.45], [-2.96, 8.87, 19.43], [0.74, 2.87, 19.42], [-4.76, 6.88, 19.43], [-4.2, 4.48, 19.45], [-6.84, 5.08, 19.48], [2.82, 4.7, 19.45], [-7.39, 7.76, 19.45], [-3.68, 1.79, 19.46], [-0.35, 7.96, 19.49], [-1.99, 7.7, 12.98]], "top_of_the_easiest_route_A": [[0.54, 5.31, 23.06], [-0.72, 7.82, 23.06], [-10.75, 7.73, 23.36], [-5.76, 3.24, 23.26], [-6.77, 5.47, 23.06], [-8.15, 7.62, 23.26], [-3.16, 3.28, 22.77], [-4.36, 5.44, 23.36], [-5.64, 7.64, 23.36], [-0.69, 3.24, 23.36], [-1.9, 5.55, 23.26], [-3.17, 7.71, 23.36], [1.86, 3.24, 23.36], [-1.27, 5.08, 20.46], [-4.42, 8.39, 20.48], [-5.67, 4.02, 20.46], [-8.87, 7.31, 20.46], [-0.6, 2.54, 20.69], [-3.8, 5.86, 20.69], [3.78, 3.62, 20.69], [0.63, 6.93, 20.71], [-2.06, 2.12, 21.67], [-5.86, 8.05, 21.61], [-0.28, 4.02, 21.67], [-5.24, 5.41, 21.67], [-2.7, 4.81, 21.67], [-3.42, 7.31, 21.61], [2.32, 3.23, 21.61], [-1.44, 9.17, 21.67], [-4.72, 2.91, 21.67], [-0.77, 6.4, 21.75], [1.79, 5.98, 21.75], [-7.97, 6.22, 21.75], [6.81, 3.24, 1.04], [-3.27, 3.22, 0.85], [-4.53, 5.39, 1.04], [0.5, 1.08, 1.06], [-0.76, 3.23, 1.03], [-2.0, 5.37, 1.03], [3.01, 1.02, 1.01], [1.83, 3.2, 1.04], [0.54, 5.41, 1.12], [-0.76, 7.59, 1.12], [4.32, 3.24, 1.06], [3.07, 5.43, 1.07], [1.78, 7.62, 1.12], [-0.86, 0.28, 3.11], [-2.13, 2.46, 3.05], [-3.38, 4.6, 3.05], [-4.66, 6.82, 3.08], [0.42, 2.46, 3.1], [-0.85, 4.63, 3.11], [-2.13, 6.8, 3.09], [2.95, 2.42, 3.08], [1.7, 4.62, 3.12], [0.42, 6.82, 3.15], [5.47, 2.44, 3.11], [4.22, 4.62, 3.08], [2.94, 6.82, 3.11], [-2.22, 3.85, 5.12], [-3.49, 6.02, 5.11], [1.57, 1.66, 5.14], [0.32, 3.86, 5.16], [-0.94, 6.04, 5.16], [4.11, 1.64, 5.13], [2.85, 3.83, 5.14], [1.58, 6.04, 5.16], [0.32, 8.24, 5.16], [5.37, 3.84, 5.14], [-4.74, 3.83, 5.12], [-6.02, 6.05, 5.13], [-0.96, 1.68, 5.13], [-1.05, 3.06, 7.2], [-2.3, 5.26, 7.16], [-3.59, 7.44, 7.16], [1.46, 3.08, 7.21], [0.23, 5.27, 7.23], [-1.04, 7.44, 7.2], [3.99, 3.04, 7.17], [2.74, 5.24, 7.18], [1.47, 7.45, 7.2], [-2.32, 0.87, 7.21], [-3.58, 3.04, 7.15], [-4.86, 5.24, 7.13], [0.19, 0.89, 7.17], [0.1, 2.24, 9.31], [-1.1, 4.46, 9.22], [-2.42, 6.69, 9.23], [2.58, 2.28, 9.22], [1.35, 4.46, 9.35], [0.07, 6.68, 9.32], [5.12, 2.29, 9.24], [3.87, 4.45, 9.2], [-6.24, 4.42, 9.21], [-7.48, 6.65, 9.27], [-2.39, 2.28, 9.25], [-3.68, 4.45, 9.12], [-4.99, 6.64, 9.15], [-3.89, 7.35, 11.13], [1.03, 3.01, 11.44], [0.05, 5.31, 11.37], [2.64, 5.1, 11.36], [1.4, 7.31, 11.28], [-1.57, 7.44, 11.61], [3.73, 2.98, 11.23], [-4.96, 5.17, 11.09], [-6.35, 7.24, 11.41], [-2.54, 0.64, 11.21], [-3.7, 2.97, 11.15], [-2.44, 5.13, 11.05], [-3.27, 7.2, 12.91], [-0.65, 6.49, 12.91], [4.96, 2.69, 12.76], [-0.42, 3.96, 12.71], [2.48, 3.26, 12.8], [1.73, 6.01, 12.81], [1.06, 8.5, 12.79], [-5.06, 5.48, 12.9], [0.48, 1.66, 12.9], [4.16, 5.08, 12.79], [-2.05, 2.36, 12.99], [-2.65, 4.59, 13.04], [-1.12, 5.15, 13.94], [-4.3, 8.39, 13.79], [-5.62, 4.07, 13.8], [-8.82, 7.31, 13.87], [3.84, 3.69, 14.02], [0.72, 6.99, 14.05], [-0.49, 2.57, 14.16], [-3.77, 5.88, 14.13], [-0.32, 8.13, 15.05], [-2.96, 8.78, 15.04], [-2.2, 6.12, 15.08], [2.84, 4.87, 15.03], [0.21, 5.5, 15.08], [1.01, 2.89, 15.06], [-4.75, 7.07, 15.08], [-7.43, 7.68, 15.05], [-6.62, 5.07, 15.05], [-1.53, 3.75, 15.12], [-4.24, 4.39, 15.08], [-3.48, 1.77, 15.04], [-1.84, 7.68, 15.94], [1.35, 4.41, 15.96], [-6.27, 6.59, 15.95], [-3.1, 3.3, 15.96], [-1.21, 5.12, 16.46], [-4.37, 8.42, 16.4], [-5.64, 4.03, 16.39], [-8.81, 7.31, 16.42], [-2.73, 4.64, 17.28], [-0.05, 4.06, 17.28], [-0.87, 6.67, 17.27], [-5.9, 7.94, 17.25], [-3.21, 7.33, 17.25], [2.29, 3.39, 17.25], [1.71, 5.75, 17.27], [-4.48, 2.95, 17.26], [-5.31, 5.57, 17.26], [-1.46, 9.02, 17.26], [-7.65, 6.24, 17.26], [-2.15, 2.28, 17.26], [-0.6, 2.56, 18.14], [-3.76, 5.85, 18.14], [3.83, 3.66, 18.14], [0.67, 6.94, 18.15], [-1.88, 7.67, 18.6], [1.29, 4.38, 18.61], [-6.3, 6.58, 18.6], [-3.14, 3.29, 18.6], [0.25, 5.57, 19.49], [-2.38, 6.16, 19.46], [-1.59, 3.58, 19.46], [-2.93, 8.86, 19.43], [0.76, 2.87, 19.44], [-4.74, 6.88, 19.43], [-4.19, 4.48, 19.46], [-6.82, 5.08, 19.49], [2.84, 4.7, 19.46], [-7.37, 7.76, 19.46], [-3.66, 1.79, 19.46], [-0.33, 7.96, 19.49], [6.55, 5.68, 12.43]]}, "notes_on_the_results": {"doubts": ["For C as an interstitial, at the interface: at its highest point in either direction the two sides have sheared by 0.6 Å, which one defect couldn't do to a wide interface, so that barrier may depend on the cell's width.", "For C as an interstitial, at the interface: the host can rebuild around it into a structure that is 0.18 eV lower in r²SCAN, at the relaxations' settings. That was set aside, so its forms here are only metastable, and a route through rebuilt ones might have a lower top.", "For C as an interstitial, at the interface: its lowest form also has Cu of the clean cell over 0.7 Å from any site, as when the guest pushes an atom aside or takes its place, or the other material flexes. The relaxed hops of its routes don't pass that form, so its barriers assume equilibrium between the forms, and leaving it may take more.", "For C as an interstitial, at the interface: its highest hop along [-101] moves 29 atoms at once, by 32.2 Å in all, in a cell only 9.1 Å wide, so its barrier may depend on that width.", "For C as an interstitial, at the interface: its highest hop along [1-21] moves 29 atoms at once, by 32.2 Å in all, in a cell only 9.1 Å wide, so its barrier may depend on that width."]}, "run_times": ["search for forms and paths on the learned potential PET-MAD, 17 runs (108 to 183 atoms): 1 to 5,740 s each on 8 vCPUs (AMD EPYC, AMD EPYC 9755).", "search for forms and paths on the learned potential PET-MAD (183 atoms): 14,177 s on 16 vCPUs (AMD EPYC 9755).", "force constants on the learned potential PET-MAD, from which DFT's optimiser starts, 13 runs (182 to 183 atoms): 70 to 397 s each on 8 vCPUs (AMD EPYC 9755).", "r²SCAN relaxations of forms, paths and saddles in the DFT code, 17 runs (182 to 183 atoms): 18 to 401 s each on one H100.", "r²SCAN single point, with a search for lower electronic states, in the DFT code, 14 runs (108 to 183 atoms): 37 to 110 s each on one H100.", "PBEsol stresses of the perfect crystal, for its lattice, in the DFT code (1 atoms): 4 s on 16 vCPUs (AMD EPYC).", "PBEsol single point, with a search for lower electronic states, in the DFT code, 6 runs (108 to 183 atoms): 24 to 51 s each on one H100.", "RPBE stresses of the perfect crystal, for its lattice, in the DFT code (1 atoms): 5 s on 16 vCPUs (AMD EPYC).", "RPBE single point, with a search for lower electronic states, in the DFT code, 6 runs (108 to 183 atoms): 25 to 83 s each on one H100.", "r²SCAN single point, with a search for lower electronic states, in the DFT code, in which at least one calculation stopped for want of memory (182 atoms): 1,941 s on 16 vCPUs (AMD EPYC).", "r²SCAN single point, with a search for lower electronic states, in the DFT code (182 atoms): 116 s on one H200.", "PBEsol single point, with a search for lower electronic states, in the DFT code, 2 runs (108 to 182 atoms): 281 to 1,057 s each on 16 vCPUs (AMD EPYC).", "RPBE single point, with a search for lower electronic states, in the DFT code, 2 runs (108 to 182 atoms): 298 to 1,098 s each on 16 vCPUs (AMD EPYC).", "r²SCAN relaxations of forms, paths and saddles in the DFT code, 3 runs (108 to 109 atoms): 269 to 439 s each on 8 vCPUs (AMD EPYC 9755).", "r²SCAN single point, with a search for lower electronic states, in the DFT code (108 atoms): 441 s on 16 vCPUs (AMD EPYC)."]}